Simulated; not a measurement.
{"formula": "ZrCo2Ga5", "space_group": "I4/mmm", "property": "magnetic moments under pressure", "method": {"name": "r²SCAN, from cells of slightly less and more volume with the shape and atoms relaxed, at 0 K", "program": "dft", "known_error": "In our tests of r²SCAN on three strongly magnetic metals, the net moment's fall with pressure was within 12% of the measured one in two of them, but three times too small in YFe₂, and in 29 crystals whose d ln m/d ln V was 1 or more, another meta-GGA found no magnetic order in half, and typically differed by a factor of two in the rest."}, "notes": ["The remaining notes are on the crystal's structure and ground state.", "r²SCAN puts the magnetic metals Cr, Fe and Co too low in energy beside many of their compounds, so one that has been made can seem unstable, most of all where that element is among its competing phases."], "caution": "The crystal's structure or ground state is in some doubt; see the notes after the results.", "structure": {"cell": {"a": 3.952, "c": 14.751}, "sites": [["Zr", "2a", 0, 0, 0], ["Co", "4e", 0, 0, 0.2374], ["Ga", "2b", 0, 0, 0.5], ["Ga", "8g", 0, 0.5, 0.1492]], "relaxed_in": "r²SCAN", "starting_structure": "a calculated one, made by putting other elements into a structure from the Materials Project or the Crystallography Open Database and relaxing it with the learned potential PET-OMat"}, "values": {"log_moment_slope_with_log_volume": 6.34, "hydrostatic_bulk_modulus_GPa": 124}, "ground_state": {"method": "r²SCAN", "program": "dft", "energy_above_hull_meV_per_atom": 20, "magnetic_order": "ferromagnetic", "kind_of_order_is_decided_in_this_method": false}, "notes_on_the_results": {"notes": ["With 2% less and more volume (steps of 0.02 in ln V), and the shape and atoms relaxed, in the same magnetic order, the pressure changes by +2.65 and −2.32 GPa, which is a bulk modulus of 124 GPa. Each 1% of volume changes a by 0.37% and c by 0.27%.", "The integral of the spin density's size, which is 0.16 μB per atom, changes by −10.63% when squeezed and by +14.73% when stretched, so d ln m/d ln V is 6.34. The net moment changes by −0.088 and +0.131 μB per formula unit.", "The remaining notes are on the crystal's structure and ground state.", "The magnetic order is undecided, since the lowest states are too close to rank with confidence. DFT often gives a metal weak moments that the real one lacks, so this one's may not be real."]}, "run_times": {"this_property": ["r²SCAN relaxation in a fixed cell, 7 runs (8 atoms, 800 k-points, spin-polarised): from 11 s (1 step) to 24 s (4 steps) on 16 vCPUs (AMD EPYC), summing to 2.1 min."]}}